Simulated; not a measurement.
{"formula": "BaLa3Se4", "space_group": "P6_3/mmc", "property": "optical response and colour of a metal", "method": {"name": "r²SCAN+rVV10", "program": "dft", "known_error": "In our tests on 21 metals, its reflectance near 633 nm missed the measured one by 4 percentage points in the median, but by 19 to 28 in copper, TiN and AuAl₂, and in an earlier test by 38 in VN."}, "notes": ["The spectrum is that of independent particles, without local fields or spin–orbit coupling. The free electrons' damping isn't calculated, but taken as 0.1 eV. The transitions between bands are smeared by 0.1 eV, and their lifetimes, which would smooth peaks and dips, are left out.", "A reflectance is a flat surface's at normal incidence, and the colour is that of its mirror reflection in daylight. They and ε are means over polarisations. The film is free-standing and has that mean ε, and the sunlight is AM1.5G. The sphere is far smaller than the wavelength, and a value for a range is a mean over photon energy. The dip is the lowest clear local minimum from 390 to 750 nm, and its place is only rough.", "r²SCAN+rVV10 misplaces the f levels of La, so the transitions from or to them are unreliable.", "The lowest plasmon is taken as the first energy at which ε₁ rises through zero with an ε₂ under 2, or under 5 if that zero is sharp. The strongest peak of energy loss can lie far higher. Over 8 eV ε₁ often grazes zero, so the plasmon can be many eV wide, and another zero could have counted. Its energy hasn't been tested against measurement."], "structure": {"cell": {"a": 4.345, "c": 29.068}, "sites": [["Ba", "2c", "1/3", "2/3", 0.25], ["La", "2a", 0, 0, 0], ["La", "4f", "1/3", "2/3", 0.6183], ["Se", "4e", 0, 0, 0.1788], ["Se", "4f", "1/3", "2/3", 0.0597]], "relaxed_in": "r²SCAN+rVV10", "starting_structure": "a calculated one from the Alexandria database"}, "values": {"unscreened_plasma_energy_of_free_electrons_eV": 3.55, "least_unscreened_plasma_energy_over_polarisations_eV": 2.79, "polarisation_of_plasmon_and_onset": "across c", "lowest_plasmon_eV": 11.55, "interband_onset_eV": null, "reflectance_percent": {"450 nm": 10, "550 nm": 16, "633 nm": 15, "650 nm": 18}, "permittivity_at_633_nm": {"ε1": 0.7, "ε2": 2.2}, "dip_in_reflectance": {"wavelength_nm": 420, "reflectance_percent": 9}, "interband_ε2": {"0.5 eV": 37, "0.75 eV": 17, "1 eV": 7.6, "1.25 eV": 2.5, "1.5 eV": 1.8, "2 eV": 2.1, "3 eV": 1.2, "5 eV": 7.4}, "colour_CIELAB": {"L*": 46, "a*": -7, "b*": 11, "C*": 13}, "sunlight_absorbed_by_an_opaque_piece_percent": 53, "daylight_through_a_10_nm_film_percent": 75, "width_of_hyperbolic_range_eV": 0.0, "absorption_of_a_small_sphere_in_water_um2_per_um3": {"400 to 700 nm": 18, "700 to 1350 nm": 29}, "mean_interband_ε2_from_800_to_2500_nm": 11}, "ground_state": {"method": "r²SCAN+rVV10", "program": "dft", "energy_above_hull_meV_per_atom": 25, "magnetic_order": "none"}, "notes_on_the_results": {"notes": ["The free electrons' plasma energy is 3.55 eV (3.9 across c and 2.8 along c). The plasmon is given for light polarised across c, where the crystal conducts best. That polarisation's ε₁ first rises through zero at 1.84 eV, but with an ε₂ of 2.1 that is too damped to count as a plasmon. With such a loss a zero counts only if its width is under a fifth of its energy, and this one's width is 0.56 eV. The lowest zero that is sharp, or has little loss, is the plasmon at 11.55 eV. By axis, the lowest plasmons are: none under 8 eV (a zero at 1.84 eV is too damped) across c and 1.91 eV (a zero at 0.27 eV is too damped) along c.", "Up to 8 eV, the mean ε₂ of the transitions between bands has local peaks of 2.9 at 2.3 eV and 8.6 at 5.8 eV. For light polarised across c, the ε₂ of the transitions between bands is already over 1 at 0.3 eV, the lowest energy that is looked at, so no onset is given. But it falls under 1 higher up. Counting only energies below 5 eV, it stays there longest from 3.07 eV, and that stretch ends at 3.29 eV. A clear window, in which it stays under 1 just above the plasmon, is looked for only where the plasmon lies under 5 eV.", "Between 0.5 and 5 eV, a small sphere of it in water absorbs with its most prominent peak at 1.54 eV, where its cross-section for each volume is 77 μm² per μm³ and ε is −3.3 + 1.9i for the polarisation that absorbs most. The sphere's plasmon needs ε₁ near −3.5 and a small ε₂.", "From 7.09 eV to 7.32 eV, ε₁ is negative for one polarisation and positive for another, and that is the widest of several such stretches. But to count as hyperbolic it has to be larger in size than ε₂ in both, and no such range is 0.05 eV wide. Within that stretch it comes nearest at 7.20 eV, where ε is −0.54 + 7.3i across c and 0.39 + 8.0i along c."]}, "run_times": {"this_property": ["r²SCAN+rVV10 single point with independent-particle optics (16 atoms, 200 k-points, 318 bands, k·p interpolation between the k-points): 1.7 min on 16 vCPUs (AMD EPYC)."]}}